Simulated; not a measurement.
{"formula": "CrTi3V2(PO4)6", "space_group": "R3", "property": "band gap", "method": {"name": "HSE06, without phonons or spin–orbit coupling", "program": "dft", "known_error": "In our tests on 44 magnetic insulators of 3d metals, HSE06 missed the measured gap, mostly an edge of absorption, by 0.7 eV on average, and was usually too wide."}, "notes": ["HSE06 can hold up moments and open a false gap in a compound that is really a metal, as many with one d electron or a mixed valence are.", "Coordinates of k are in the reciprocal axes of the conventional cell.", "The remaining notes are on the crystal's structure and ground state.", "r²SCAN+U can choose the wrong magnetic order, or give one to a crystal that really has none."], "caution": "The crystal's structure or ground state is in some doubt; see the notes after the results.", "values": {"band_gap_eV": 1.63, "gap_type": "direct", "valence_top_at": "zone-boundary point k = (0, 0.5, 1)", "conduction_bottom_at": "zone-boundary point k = (0, 0.5, 1)", "least_direct_gap_eV": 1.63, "sizes_of_the_largest_moments_within_atomic_spheres_μB": {"Cr": 2.42, "V": 2.32, "Ti": 0.68}}, "structure": {"cell": {"a": 8.58, "c": 20.632}, "sites": [["Cr", "3a", 0, 0, -0.002], ["Ti", "3a", 0, 0, 0.2132], ["Ti", "3a", 0, 0, 0.5042], ["Ti", "3a", 0, 0, 0.7174], ["V", "3a", 0, 0, 0.3586], ["V", "3a", 0, 0, 0.8573], ["P", "9b", 0.0049, 0.2928, 0.1065], ["P", "9b", 0.0008, 0.7044, 0.6099], ["O", "9b", 0.0014, 0.7989, 0.6714], ["O", "9b", 0.0175, 0.1952, 0.1672], ["O", "9b", 0.0123, 0.833, 0.2802], ["O", "9b", 0.0248, 0.1938, 0.7833], ["O", "9b", 0.1349, 0.4752, 0.7121], ["O", "9b", 0.1484, 0.675, 0.2167], ["O", "9b", 0.1699, 0.4862, 0.1032], ["O", "9b", 0.1695, 0.6876, 0.6001]], "relaxed_in": "r²SCAN+U (U = 1 eV on Cr, 1.4 eV on Ti and 1 eV on V)", "starting_structure": "a calculated one from the Materials Project"}, "ground_state": {"method": "r²SCAN+U", "program": "dft", "energy_above_hull_meV_per_atom": 8, "band_gap_eV": 0.81, "magnetic_order": "ferrimagnetic", "kind_of_order_is_decided_in_this_method": false}, "notes_on_the_results": {"notes": ["Both edges belong to the majority spin.", "The valence bands are as high at the zone-boundary point k = (0, 0, 1.5), to within 0.01 eV.", "The conduction bands are as low at Γ, to within 0.01 eV.", "The remaining notes are on the crystal's structure and ground state.", "The magnetic order is undecided, since the lowest states are too close to rank with confidence."]}, "run_times": {"this_property": ["HSE06 single point with band energies (36 atoms, 16 k-points, bands at 2 k-points, spin-polarised): 2.0 min on 16 vCPUs (AMD EPYC)."]}}